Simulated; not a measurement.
{"formula": "Rb3FeS3", "space_group": "Cmce", "property": "band gap", "method": {"name": "HSE06, without phonons or spin–orbit coupling", "program": "dft", "known_error": "In our tests on 44 magnetic insulators of 3d metals, HSE06 missed the measured gap, mostly an edge of absorption, by 0.7 eV on average, and was usually too wide."}, "notes": ["Whether the gap is direct is judged in the zone of the magnetic cell, which is twice as large as the crystal's primitive cell and folds its bands.", "HSE06 can open a false gap in a magnetic chalcogenide, pnictide or intermetallic compound of V, Cr, Fe, Co or Ni that is really a metal, or make a real gap far too wide: in one of our tests three times the measured one.", "Excitations within a partly filled d shell can absorb light far below this gap.", "The remaining notes are on the crystal's structure and ground state.", "r²SCAN+rVV10 can choose the wrong magnetic order, or give one to a crystal that really has none."], "values": {"band_gap_eV": 2.8, "gap_type": "direct", "least_direct_gap_eV": 2.8}, "structure": {"cell": {"a": 18.753, "b": 6.902, "c": 12.905}, "sites": [["Rb", "8f", 0, 0.1318, 0.1835], ["Rb", "16g", 0.1774, 0.1479, 0.8745], ["Fe", "8d", 0.4215, 0, 0], ["S", "8f", 0, 0.2199, 0.4326], ["S", "16g", 0.1465, 0.142, 0.6217]], "relaxed_in": "r²SCAN+rVV10", "starting_structure": "a calculated one from the Materials Project"}, "ground_state": {"method": "r²SCAN+rVV10", "program": "dft", "energy_above_hull_meV_per_atom": 0, "band_gap_eV": 1.61, "magnetic_order": "antiferromagnetic"}, "run_times": {"this_property": ["HSE06 single point (56 atoms, 4 k-points, spin-polarised): 65 s on 32 vCPUs (AMD EPYC)."]}}